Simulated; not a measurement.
{"formula": "Tl4I3F", "space_group": "Immm", "property": "electric field gradients and quadrupole couplings", "method": {"name": "r²SCAN+rVV10", "program": "dft", "known_error": "In our tests on 74 crystals, 83 quadrupole couplings of various elements lay typically 10% from the measured ones, and within 25% four times in five, though small ones can be far off."}, "notes": ["The gradients are for atoms at rest. Vzz is the tensor's principal value of largest size. A coupling is the size of eQVzz/h, for the isotope's tabulated quadrupole moment Q (Stone, IAEA, INDC(NDS)-0833, 2021). A site's number counts its element's sites in the structure's order.", "Spin–orbit coupling is left out, which can move the gradients at and beside Tl and I. In our tests it moved some heavy elements' by next to nothing, and Bi's in Bi₂Se₃ by over half.", "We haven't compared a gradient at Tl with measurement, so the known error doesn't cover it.", "The remaining notes are on the crystal's structure and ground state.", "Without spin–orbit coupling, the gap in r²SCAN+rVV10 of a halide of Tl or Pb is typically about 10% too narrow.", "With spin–orbit coupling a gap in r²SCAN+rVV10 is usually too narrow, so it needn't be nearer the real one than the gap without."], "caution": "Some of these results are doubtful; see the notes after them.", "values": {"sites": {"Tl": {"Vzz_1e21_V_per_m2": -2.75, "asymmetry": 0.91}, "I1": {"Vzz_1e21_V_per_m2": -4.79, "asymmetry": 0.41, "Vzz_axis": "along c", "isotope": "127I", "quadrupole_coupling_size_MHz": 79.6, "highest_NQR_line_MHz": 23.2}, "I2": {"Vzz_1e21_V_per_m2": 2.6, "asymmetry": 0.64, "Vzz_axis": "along a", "isotope": "127I", "quadrupole_coupling_size_MHz": 43.2, "highest_NQR_line_MHz": 12.1}, "F": {"Vzz_1e21_V_per_m2": -4.1, "asymmetry": 0.01}}}, "structure": {"cell": {"a": 4.734, "b": 7.878, "c": 16.204}, "sites": [["Tl", "8l", 0, 0.2394, 0.3897], ["I", "2a", 0, 0, 0], ["I", "4j", 0.5, 0, 0.2911], ["F", "2c", 0.5, 0.5, 0]], "relaxed_in": "r²SCAN+rVV10", "starting_structure": "a calculated one from the Alexandria database"}, "ground_state": {"method": "r²SCAN+rVV10", "program": "dft", "energy_above_hull_meV_per_atom": 61, "magnetic_order": "none"}, "notes_on_the_results": {"notes": ["By Löwdin's projections, I1's p orbital along the axis of Vzz holds 1.77 electrons, and the two across it 1.73 each on average; I2's p orbital along the axis of Vzz holds 1.73 electrons, and the two across it 1.75 each on average. These counts move charge from anions to cations, so they compare only between sites with like neighbours, and to about 0.03 electron. In our tests an imbalance of under 0.2 electron followed the gradient poorly.", "Where the asymmetry is near 1, Vzz's sign and axis say little."]}, "run_times": {"this_property": ["r²SCAN+rVV10 single point with electric field gradients (8 atoms, 135 k-points): 33 s on 4 vCPUs (Intel Xeon).", "r²SCAN+rVV10 single point (8 atoms, 135 k-points): 39 s on 4 vCPUs (Intel Xeon).", "Together these used 4.8 vCPU-minutes."]}}